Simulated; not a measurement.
{"formula": "NaAg3VSe4", "space_group": "P-43m", "property": "relaxed structure and formation energy", "method": {"name": "r²SCAN+rVV10", "program": "dft"}, "notes": ["A learned potential took the relaxation's first steps, and DFT finished it. No distortion of lower symmetry was looked for, except any that an order of spins or orbitals brings, so the crystal may be unstable against one.", "The hull is built from a list of measured and predicted phases of these elements, in the same method. Most of those were relaxed by a learned potential and then loosely by DFT, which in a few left the potential's cell as it was.", "In our tests the cohesive energies of 22 transition metals missed by 0.4 eV per atom on average, and a compound carries its elements' errors in proportion.", "The states at the Fermi level are averaged over about 0.1 eV.", "The formation energy is relative to bcc Na, fcc Ag, bcc V and trigonal Se.", "Our list of phases has no other structure of this formula, so none was compared.", "r²SCAN+rVV10 can give a metal moments that are too large, or that the real one lacks, and can choose the wrong order."], "caution": "Some of these results are doubtful; see the notes after them.", "structure": {"cell": {"a": 6.184}, "sites": [["Na", "1a", 0, 0, 0], ["Ag", "3c", 0, 0.5, 0.5], ["V", "1b", 0.5, 0.5, 0.5], ["Se", "4e", 0.2743, 0.2743, 0.2743]], "relaxed_in": "r²SCAN+rVV10", "before_relaxation": {"source": "a calculated one, made by putting other elements into a structure from the Materials Project or the Crystallography Open Database and relaxing it with the learned potential PET-OMat", "space_group": "P-43m", "cell": {"a": 6.251}, "sites": [["Na", "1a", 0, 0, 0], ["Ag", "3c", 0, 0.5, 0.5], ["V", "1b", 0.5, 0.5, 0.5], ["Se", "4e", 0.2755, 0.2755, 0.2755]]}}, "values": {"formation_energy_eV_per_atom": -0.493, "energy_above_hull_meV_per_atom": 85, "cohesive_energy_eV_per_atom": 3.42, "band_gap_eV": 0.0, "states_at_fermi_level_per_eV_per_atom": 0.39, "unenhanced_sommerfeld_coefficient_mJ_per_K2_per_mol_of_atoms": 0.91, "density_g_per_cm3": 5.01, "volume_Å3_per_atom": 26.28, "magnetic_order": "ferromagnetic", "kind_of_order_is_decided_in_this_method": false, "net_moment_μB_per_formula_unit": 1.0, "dimensions_of_bonding": 3, "is_polar": false, "nearest_neighbours_Å": {"V–Se": 2.42, "Ag–Se": 2.6, "Na–Se": 2.94}, "neighbours": {"Na": "4 Se at 2.94 Å [NaSe₄ tetrahedron]", "Ag": "4 Se at 2.60 Å and 2 V at 3.09 Å [AgSe₄ tetrahedron, angles 99 to 115°]", "V": "4 Se at 2.42 Å and 6 Ag at 3.09 Å [VSe₄ tetrahedron]", "Se": "1 V at 2.42 Å, 3 Ag at 2.60 Å and 1 Na at 2.94 Å"}, "lowest_mixture_of_other_formulas": [{"formula": "NaV2Se4", "space_group": "C2/m", "share_of_atoms": 0.389, "formation_energy_eV_per_atom": -1.032, "structure_is_from": "Alexandria"}, {"formula": "NaAg3Se2", "space_group": "Fd-3m", "share_of_atoms": 0.333, "formation_energy_eV_per_atom": -0.432, "structure_is_by_analogy": true}, {"formula": "Ag2Se", "space_group": "P2_12_12_1", "share_of_atoms": 0.222, "formation_energy_eV_per_atom": -0.125, "structure_is_from": "the Materials Project"}, {"formula": "AgSe2", "space_group": "Pa-3", "share_of_atoms": 0.056, "formation_energy_eV_per_atom": -0.088, "structure_is_by_analogy": true}], "energy_above_that_mixture_meV_per_atom": 85}, "notes_on_the_results": {"notes": ["Through its 4 Se, Na shares corners with 12 Ag and 4 V. Through its 4 Se, Ag shares edges with 2 V, and corners with 4 Na and 8 Ag (Ag–Se–Ag 114°). Through its 4 Se, V shares edges with 6 Ag, and corners with 4 Na.", "The magnetic order is undecided, since the lowest states are too close to rank with confidence.", "The V ions lie on a symmetry axis and, by a rough count from the net moment, may have their d level partly filled. Uniform strains that split it led to no clearly lower state, but no run started from a Jahn–Teller distortion that alternates from ion to ion. So r²SCAN+rVV10 could have missed a gap that needs such a distortion, or an order of the orbitals or charges."], "on_the_method": {"known_error": "On compounds with a large volume per atom in our tests, it missed measured formation enthalpies by 0.06 eV per atom and volumes by 1.7% on average. Its competing phases and elements may have used any of our builds. Put on one zero, their energies agreed within 0.13 meV per atom in nine of ten, but about one magnetic run in fifty ended in another state."}}, "run_times": {"relaxation_and_ground_state": ["r²SCAN+rVV10 single point, 9 runs: from 13 s (9 atoms, 256 k-points, light settings) to 44 s (18 atoms, 18 k-points, spin-polarised) on 4 vCPUs (Intel Xeon), summing to 4.1 min.", "r²SCAN+rVV10 single point, 7 runs (spin-polarised): from 17 s (9 atoms, 500 k-points) to 7.1 min (36 atoms, 128 k-points) on 16 vCPUs (Intel Xeon), summing to 14 min.", "r²SCAN+rVV10 relaxation, 6 runs (spin-polarised): from 21 s (9 atoms, 256 k-points, 5 steps) to 4.1 min (36 atoms, 54 k-points, 5 steps) on 16 vCPUs (Intel Xeon), summing to 9.3 min.", "r²SCAN+rVV10 single point (18 atoms, 128 k-points, spin-polarised, light settings): 19 s on 16 vCPUs (Intel Xeon).", "r²SCAN+rVV10 single point with band energies, 2 runs (9 atoms, 8×8×8 k-mesh, spin-polarised): 13 s (bands at 8 k-points) and 29 s (bands at 44 k-points) on 16 vCPUs (Intel Xeon).", "Together these used 6.7 vCPU-hours."]}}